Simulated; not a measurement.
{"formula": "CaTi2O5", "space_group": "Pmmn", "property": "band gap under pressure", "method": {"name": "r²SCAN, from cells of slightly less and more volume with the shape and atoms relaxed, at 0 K", "program": "dft", "known_error": "In our tests of r²SCAN on nine mostly stiff crystals without moments, the gap's dE/d ln V was on average 1.0 eV from the measured one and its dE/dP 7 meV per GPa, though a soft crystal's error per GPa can be many times that."}, "notes": ["The remaining notes are on the crystal's structure and ground state.", "In a wide-gap oxide of Ti, V, Nb, Ta, Mo or W, the gap in r²SCAN is typically 0 to 15% below the measured edge of absorption, by our tests."], "caution": "Some of these results are doubtful; see the notes after them.", "values": {"gap_slope_with_pressure_meV_per_GPa": 4.0, "gap_slope_with_log_volume_eV": -0.24, "least_direct_gap_slope_with_log_volume_eV": -0.24, "hydrostatic_bulk_modulus_GPa": 58.5}, "structure": {"origin_choice": 2, "cell": {"a": 3.607, "b": 11.599, "c": 4.902}, "sites": [["Ca", "2a", 0.25, 0.25, 0.1376], ["Ti", "4e", 0.25, 0.5982, 0.394], ["O", "2b", 0.25, 0.75, 0.54], ["O", "4e", 0.25, 0.0757, 0.4676], ["O", "4e", 0.25, 0.6271, 0.0525]], "relaxed_in": "r²SCAN", "starting_structure": "a calculated one from the Materials Project"}, "ground_state": {"method": "r²SCAN", "program": "dft", "energy_above_hull_meV_per_atom": 24, "band_gap_eV": 3.53, "magnetic_order": "none"}, "notes_on_the_results": {"notes": ["With 2% less and more volume (steps of 0.02 in ln V), and the shape and atoms relaxed, the pressure changes by +1.17 and −1.17 GPa, which is a bulk modulus of 58.5 GPa. Each 1% of volume changes a by −0.03%, b by 0.26% and c by 0.77%.", "The r²SCAN gap changes by +5 meV when squeezed and by −4 meV when stretched, so dE/d ln V is −0.24 eV and dE/dP is 4.0 meV per GPa.", "The gap stays direct, so the least direct gap has nearly the same slope.", "A slope of under 1 eV in the volume is within the method's error, so even its sign is unsure.", "The remaining notes are on the crystal's structure and ground state.", "The crystal lies 24 meV per atom above another structure of this formula, one built by analogy with a form of CaGe₂O₅, in space group Pbam."]}, "run_times": {"this_property": ["r²SCAN relaxation in a fixed cell, 6 runs (16 atoms, 210 k-points): from 10 s (2 steps) to 15 s (5 steps) on 16 vCPUs (AMD EPYC), summing to 73 s.", "r²SCAN single point with band energies, 3 runs (16 atoms, 48 k-points, bands at 48 k-points): 13 to 15 s each on 4 vCPUs (AMD EPYC), summing to 43 s.", "Together these used 22 vCPU-minutes."]}}